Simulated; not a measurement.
{"formula": "PbBPO5", "space_group": "P3_121", "property": "Raman spectrum", "method": {"name": "harmonic modes at Γ, from force constants, Born charges and Raman tensors by perturbation theory in r²SCAN, with Placzek's formula for a powder's areas at 532 nm and 300 K, off resonance", "program": "The DFT code, with our own scripts for the modes, their symmetries and their areas", "known_error": "In our tests on 40 insulators, half of 110 measured Raman lines were met within 1.4%, and nine in ten within 7%; none of those crystals had an imaginary mode at Γ."}, "notes": ["Strongest means of largest area. Widths aren't calculated, and a narrow line may stand taller.", "Only a few kinds of bond are examined in naming a mode's motion, so it may also stretch others.", "The vibrations are calculated without spin–orbit coupling, which can shift them with such heavy atoms.", "Stability away from Γ wasn't calculated.", "The remaining notes are on the crystal's structure and ground state.", "The gap in r²SCAN is typically 20 to 30% too narrow, by our tests.", "With spin–orbit coupling a gap in r²SCAN is usually too narrow, so it needn't be nearer the real one than the gap without."], "caution": "Some of these results are doubtful; see the notes after them.", "values": {"lines_allowed_by_symmetry": 33, "strongest_line_cm-1": null, "strongest_line_percent_of_area": null, "strongest_line_efficiency_1e-9_per_cm_per_sr": null, "total_efficiency_1e-9_per_cm_per_sr": null, "lines": [{"frequency_cm-1": 53, "symmetry": "E", "area_percent_of_strongest": null, "kinetic_energy_and_motion": "Pb 98%"}, {"frequency_cm-1": 57, "symmetry": "A1", "area_percent_of_strongest": null, "kinetic_energy_and_motion": "Pb 100%"}, {"frequency_cm-1": 60, "symmetry": "E", "area_percent_of_strongest": null, "kinetic_energy_and_motion": "Pb 89%"}, {"frequency_cm-1": 72, "symmetry": "E", "area_percent_of_strongest": null, "kinetic_energy_and_motion": "O 63%, Pb 24%"}, {"frequency_cm-1": 99, "symmetry": "E", "area_percent_of_strongest": null, "kinetic_energy_and_motion": "O 65%, Pb 24%"}, {"frequency_cm-1": 147, "symmetry": "E", "area_percent_of_strongest": null, "kinetic_energy_and_motion": "O 86%"}, {"frequency_cm-1": 209, "symmetry": "E", "area_percent_of_strongest": null, "kinetic_energy_and_motion": "O 80%, P 19%"}, {"frequency_cm-1": 212, "symmetry": "A1", "area_percent_of_strongest": null, "kinetic_energy_and_motion": "O 100%"}, {"frequency_cm-1": 251, "symmetry": "E", "area_percent_of_strongest": null, "kinetic_energy_and_motion": "O 79%, P 19%"}, {"frequency_cm-1": 263, "symmetry": "A1", "area_percent_of_strongest": null, "kinetic_energy_and_motion": "O 80%, P 18%"}, {"frequency_cm-1": 263, "symmetry": "E", "area_percent_of_strongest": null, "kinetic_energy_and_motion": "O 91%"}, {"frequency_cm-1": 354, "symmetry": "A1", "area_percent_of_strongest": null, "kinetic_energy_and_motion": "O 89%"}, {"frequency_cm-1": 368, "symmetry": "E", "area_percent_of_strongest": null, "kinetic_energy_and_motion": "O 89%"}, {"frequency_cm-1": 389, "symmetry": "E", "area_percent_of_strongest": null, "kinetic_energy_and_motion": "O 89%"}, {"frequency_cm-1": 408, "symmetry": "A1", "area_percent_of_strongest": null, "kinetic_energy_and_motion": "O 94%"}, {"frequency_cm-1": 459, "symmetry": "E", "area_percent_of_strongest": null, "kinetic_energy_and_motion": "O 88%"}, {"frequency_cm-1": 508, "symmetry": "E", "area_percent_of_strongest": null, "kinetic_energy_and_motion": "O 77%, P 21%"}, {"frequency_cm-1": 522, "symmetry": "A1", "area_percent_of_strongest": null, "kinetic_energy_and_motion": "O 60%, P 40%"}, {"frequency_cm-1": 537, "symmetry": "E", "area_percent_of_strongest": null, "kinetic_energy_and_motion": "O 71%, P 19%"}, {"frequency_cm-1": 560, "symmetry": "E", "area_percent_of_strongest": null, "kinetic_energy_and_motion": "O 57%, P 30%"}, {"frequency_cm-1": 647, "symmetry": "E", "area_percent_of_strongest": null, "kinetic_energy_and_motion": "O 89%"}, {"frequency_cm-1": 669, "symmetry": "A1", "area_percent_of_strongest": null, "kinetic_energy_and_motion": "O 99%"}, {"frequency_cm-1": 744, "symmetry": "E", "area_percent_of_strongest": null, "kinetic_energy_and_motion": "O 57%, B 34%"}, {"frequency_cm-1": 863, "symmetry": "E", "area_percent_of_strongest": null, "kinetic_energy_and_motion": "B 62%, O 35%; stretches B–O"}, {"frequency_cm-1": 896, "symmetry": "E", "area_percent_of_strongest": null, "kinetic_energy_and_motion": "O 78%, P 20%; stretches P–O"}, {"frequency_cm-1": 931, "symmetry": "A1", "area_percent_of_strongest": null, "kinetic_energy_and_motion": "B 60%, O 39%; stretches B–O"}, {"frequency_cm-1": 946, "symmetry": "E", "area_percent_of_strongest": null, "kinetic_energy_and_motion": "O 58%, B 31%; stretches B–O"}, {"frequency_cm-1": 1013, "symmetry": "E", "area_percent_of_strongest": null, "kinetic_energy_and_motion": "O 46%, B 44%"}, {"frequency_cm-1": 1038, "symmetry": "A1", "area_percent_of_strongest": null, "kinetic_energy_and_motion": "O 73%, B 26%; stretches B–O and P–O"}, {"frequency_cm-1": 1073, "symmetry": "E", "area_percent_of_strongest": null, "kinetic_energy_and_motion": "O 59%, B 23%, P 19%; stretches P–O"}, {"frequency_cm-1": 1081, "symmetry": "A1", "area_percent_of_strongest": null, "kinetic_energy_and_motion": "O 65%, P 35%; stretches P–O"}, {"frequency_cm-1": 1146, "symmetry": "E", "area_percent_of_strongest": null, "kinetic_energy_and_motion": "O 54%, P 23%, B 23%; stretches P–O and B–O"}, {"frequency_cm-1": 1171, "symmetry": "E", "area_percent_of_strongest": null, "kinetic_energy_and_motion": "O 53%, P 29%, B 18%; stretches P–O"}], "optical_modes_by_where_symmetry_allows_them": {"Raman": "10A1", "infrared": "13A2", "Raman and infrared": "23E"}, "mean_electronic_permittivity": 3.44}, "structure": {"cell": {"a": 6.929, "c": 6.875}, "sites": [["Pb", "3a", 0.3897, 0, "1/3"], ["B", "3a", 0.902, 0, "1/3"], ["P", "3b", 0.4009, 0, "5/6"], ["O", "3b", 0.9564, 0, "5/6"], ["O", "6c", 0.1381, 0.5824, 0.3102], ["O", "6c", 0.1473, 0.3328, 0.0396]], "relaxed_in": "r²SCAN", "starting_structure": "a calculated one from the Materials Project"}, "ground_state": {"method": "r²SCAN", "program": "dft", "energy_above_hull_meV_per_atom": 0, "magnetic_order": "none"}, "notes_on_the_results": {"notes": ["By the unsettled areas, the line of largest area, at 1038 cm⁻¹ and of symmetry A1, has an efficiency of 35.6 × 10⁻⁹ per cm and steradian, and 16% of the area of all the transverse lines. Together, they have 227 × 10⁻⁹ per cm and steradian.", "The line at 1146 cm⁻¹ is 77% as strong as the strongest, so the calculation's error could make them change places.", "No strongest line or area counts as a value, since the structure is unstable as calculated.", "In the vibration at 1038 cm⁻¹, with the largest move of an atom taken as 0.1 Å, the first-order changes of length include −0.06 to +0.14 Å for B–O (1.44 to 1.51 Å long, and changing most at 1.51) and −0.09 to −0.04 Å for P–O (1.51 to 1.58 Å long, and changing most at 1.58).", "For the three strongest lines by the unsettled areas, the sites with at least 15% of the kinetic energy are: O3 (58%) and B (26%) in the A1 line at 1038 cm⁻¹; O2 (28%), P (23%), B (23%) and O1 (21%) in the E line at 1146 cm⁻¹; O2 (52%) and P (35%) in the A1 line at 1081 cm⁻¹. An element's sites are numbered in the structure's order.", "An imaginary frequency means that in r²SCAN the crystal would distort along that vibration. Moving the atoms along the vibration at 33i cm⁻¹ would lower the space group to P3_1.", "Polar modes are given at their transverse frequencies, with only the Raman area that is scattered within about 15 cm⁻¹ of those. Their longitudinal and oblique waves scatter at other frequencies, up to 1225 cm⁻¹, and are left out of the lines, the total and the shares.", "An imaginary mode, A2 at 33i cm⁻¹, isn't Raman-active, and so isn't among the lines."]}, "run_times": {"this_property": ["r²SCAN DFPT Γ-point phonons, permittivity and Born charges with their ground state (24 atoms, 48 k-points, further k-points of its own for the field's response): 48 s on 16 vCPUs (AMD EPYC).", "r²SCAN DFPT Raman tensors and χ⁽²⁾ with their ground state (24 atoms, 3×3×3 k-mesh, further k-points of its own for the field's response): 55 s on 16 vCPUs (Intel Xeon).", "Together these used 27 vCPU-minutes."]}}